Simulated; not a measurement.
{"formula": "BaAs2S4", "space_group": "P1", "property": "orbital make-up of the electronic states", "method": {"name": "r²SCAN+rVV10, with Löwdin's projections of the states", "program": "our DFT code", "known_error": "In our tests on 61 crystals, our DFT code and VASP agreed within 0.05 eV on a centre and 1 point on a share nine times in ten, but another choice of orbitals often changes a share by 10 to 60% of itself, and typically moves a centre by 0.1 eV, or by 0.3 for an early metal's d and 0.7 for a metal's p."}, "notes": ["Our DFT code projects the states on free atoms' orbitals, made orthogonal by Löwdin's method, and our own script averages over energy, so counts and shares are approximate.", "A shell's centre is the mean energy of the middle 80% of its filled states, over all its element's atoms, and its marks are the means around their 10% and 90% points. Its count includes its share of the bonds, so a formally empty shell has one too.", "Energies are from the valence-band top, and states are counted down to −17 eV. A shell may have gaps between its marks, so its centre is a mean and needn't be a level. Weight in a distant band can pull a mark far out, and the centre too.", "The shares of the highest filled and the lowest empty state are means over any states that are degenerate with them. Those within 0.3 eV can differ, since a flatter band nearby can outweigh that state.", "The rest of the states lies in shells that aren't named, such as most elements' outer s, or in no orbital, as between the atoms. Most metals' empty p shells aren't projected on, so their neighbours' counts and shares take in part of that weight.", "The empty d shell of Ba is projected on for the shares, and not for the counts.", "The d shell of Ba is wide enough to take in part of the neighbours' states, so its weight in the filled states can be too high.", "These states are calculated without spin–orbit coupling, which would split Ba 5p.", "The remaining notes are on the crystal's structure and ground state.", "The gap in r²SCAN+rVV10 is typically 20 to 30% too narrow, by our tests."], "caution": "The crystal's structure or ground state is in some doubt; see the notes after the results.", "structure": {"cell": {"a": 5.778, "b": 5.642, "c": 6.16, "alpha": 102.88, "beta": 89.36, "gamma": 104.34}, "sites": [["Ba", "1a", 0, 0, 0], ["As", "1a", 0.5299, 0.319, 0.6754], ["As", "1a", 1.0403, 0.572, 0.4651], ["S", "1a", 0.1385, 0.2231, 0.55], ["S", "1a", 0.5023, 0.95, 0.747], ["S", "1a", 0.675, 0.3106, 0.3256], ["S", "1a", 1.2056, 0.5906, 0.1484]], "relaxed_in": "r²SCAN+rVV10", "starting_structure": "a calculated one from the Alexandria database"}, "values": {"filled_shells": {"Ba 5p": {"electrons_per_atom": 6.0, "centre_eV": -12.35, "lower_mark_eV": -12.9, "upper_mark_eV": -11.7}, "As 4s": {"electrons_per_atom": 1.8, "centre_eV": -10.46, "lower_mark_eV": -15.1, "upper_mark_eV": -2.8}, "As 4p": {"electrons_per_atom": 2.8, "centre_eV": null, "lower_mark_eV": null, "upper_mark_eV": -1.5}, "S 3p": {"electrons_per_atom": 4.7, "centre_eV": -2.29, "lower_mark_eV": -5.9, "upper_mark_eV": -0.5}}, "shares_within_0.3_eV_of_the_valence_band_top_percent": {"S 3p": 77, "As 4p": 11, "As 4s": 7, "Ba 5d": 2, "the rest": 3}, "shares_within_0.3_eV_of_the_conduction_band_bottom_percent": {"As 4p": 38, "S 3p": 29, "Ba 5d": 14, "As 4s": 5, "the rest": 13}, "shares_of_the_highest_filled_state_percent": {"S 3p": 72, "As 4p": 15, "As 4s": 8, "Ba 5d": 2, "the rest": 3}, "shares_of_the_lowest_empty_state_percent": {"As 4p": 41, "S 3p": 24, "Ba 5d": 19, "As 4s": 2, "the rest": 14}}, "ground_state": {"method": "r²SCAN+rVV10", "program": "our DFT code", "energy_above_hull_meV_per_atom": 67, "magnetic_order": "none"}, "notes_on_the_results": {"notes": ["Part of As 4p lies far down, among the s bands, which pull its lower mark down to −12.3 eV, and can pull its centre too, which comes out at −4.57 eV, so neither is given as a value.", "The highest energy at which Ba 5p holds most of the states is −11.65 eV, and the next band begins 1.75 eV above that.", "The remaining notes are on the crystal's structure and ground state.", "The crystal's relaxation moved far from the starting structure.", "The crystal lies 67 meV per atom above another structure of this formula, one built by analogy with a form of BaSb₂S₄, in space group P2_1/c."]}, "run_times": {"this_property": ["Our DFT code, r²SCAN+rVV10 single point with density of states, 2 runs (7 atoms, 5×5×5 k-mesh, 1,100-point k-mesh for the density of states): 50 to 52 s each on 16 vCPUs (AMD EPYC).", "Of these, the runs added for the analysis of the shells (methods run: r²SCAN+rVV10) used 13 vCPU-minutes.", "Of these, the runs added for the analysis of the band edges (methods run: r²SCAN+rVV10) used 14 vCPU-minutes.", "A calculation may also rest on runs that weren't added for it."]}}